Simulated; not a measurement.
{"formula": "Ca3Cu4Zn4", "space_group": "I-43m", "property": "electron–phonon coupling and superconductivity", "method": {"name": "Harmonic phonons and their coupling to the electrons by linear response in r²SCAN, without spin–orbit coupling, and then the isotropic Eliashberg equations, with an assumed μ* of 0.13, the conventional value (arXiv:cond-mat/9604124), which we take at the phonons' root mean square energy", "program": "dft", "known_error": "In our tests on 39 superconductors it gave 0.3 to 5.5 times the measured transition temperature, and typically 1.3 times, on 20 its λ was typically 1.5 times the value inferred from experiment, and a few metals that hardly superconduct, or don't, got transitions of up to 12 K."}, "notes": ["The mesh of phonons stands for a supercell 13 Å wide. The electrons' smearing of 0.4 eV, with which the phonons were calculated, can hide a weak charge-density wave. For the sums over the Fermi surface, the phonons and their coupling were interpolated onto a much denser mesh.", "A transition temperature of zero means that none was found down to 0.1 K."], "caution": "Some of these results are doubtful; see the notes after them.", "structure": {"cell": {"a": 7.468}, "sites": [["Ca", "6b", 0, 0.5, 0.5], ["Cu", "8c", 0.12, 0.12, 0.12], ["Zn", "8c", 0.3015, 0.3015, 0.3015]], "relaxed_in": "r²SCAN", "starting_structure": "a calculated one from the Alexandria database"}, "values": {"electron_phonon_coupling_lambda": 0.24, "lambda_by_the_element_that_moves": {"Ca": 0.06, "Cu": 0.08, "Zn": 0.1}, "three_lowest_branches_share_of_lambda_percent": 23, "most_strongly_coupled_share_of_the_zone_that_gives_half_of_lambda_percent": 40, "superconducting_temperature_K": 0.0, "superconducting_temperature_at_other_mu_star_K": {"0.10": 0, "0.16": 0}, "superconducting_temperature_anisotropic_K": 0.0, "sommerfeld_coefficient_with_phonon_enhancement_mJ_per_K2_per_mol_of_formula_units": 10, "states_of_both_spins_at_fermi_level_per_eV_per_atom": 0.32, "plasma_energy_eV": 3.5, "root_mean_square_fermi_speed_1e6_m_per_s": 0.53, "coupling_weighted_logarithmic_mean_phonon_energy_meV": 12, "coupling_weighted_root_mean_square_phonon_energy_meV": 15, "lambda_times_mean_square_phonon_energy_meV2": 56, "phonon_energy_below_which_half_of_lambda_lies_meV": 13, "highest_phonon_energy_meV": 34}, "ground_state": {"method": "r²SCAN", "program": "dft", "energy_above_hull_meV_per_atom": 26, "magnetic_order": "none"}, "notes_on_the_results": {"notes": ["The density of states is averaged over much less than 0.1 eV, and a mean over that range differs from it.", "With an eighth of the points on the mesh for the Fermi surface, λ comes out 1% lower. The full mesh's density of states is within 3% of the converged one. The phonons' own mesh wasn't refined."]}, "run_times": {"this_property": ["r²SCAN single point, 2 runs (11 atoms): 4 s (4×4×4 k-mesh) and 11 s (8×8×8 k-mesh) on 4 vCPUs (AMD EPYC 9R45).", "r²SCAN relaxation (11 atoms, 6×6×6 k-mesh, 2 steps): 14 s on 4 vCPUs (Intel Xeon Platinum 8488C).", "r²SCAN DFPT electron–phonon coupling with its ground state, Boltzmann resistivity and Eliashberg equations (11 atoms, 6×6×6 k-mesh, 2×2×2 q-mesh, 14×14×14 fine k- and q-mesh): 12 min on 60 vCPUs (AMD EPYC).", "Together these used 12 vCPU-hours."]}}